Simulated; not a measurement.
{"material": "amorphous Bi₅₀Pb₅₀ oxide", "nominal_atomic_percent": {"Bi": 22.22, "O": 55.56, "Pb": 22.22}, "how_its_cells_were_made": "The learned potential PET-MAD-S 1.6 cooled 6 melts of about 99 atoms (starting temperature 3900 to 4500 K) at 85 to 98 K/ps, with its pressure corrected to DFT's, to 45% of their starting temperature, and then to 300 K in a few ps. VASP, in r²SCAN+rVV10 without spin, then relaxed each glass's atoms and volume at 0 K. Springs kept the hot anions from pairing. So fast a quench leaves more disorder than a real glass has, and the composition may really crystallise or unmix.", "cell": "Number 6 of 6. One cell's values scatter about the glass's.", "atoms_in_the_cell": {"Bi": 22, "O": 55, "Pb": 22}, "structure": {"method": "A learned potential's quench, last relaxed in r²SCAN+rVV10 by our DFT code.", "cubic_cell_side_angstrom": 12.435, "positions_angstrom": {"Bi": [[3.96, 11.99, 3.29], [10.83, 0.92, 1.87], [9.63, 10.3, 4.18], [7.18, 6.83, 2.7], [5.31, 7.87, 9.39], [0.53, 1.09, 8.53], [1.07, 8.23, 10.92], [1.8, 5.4, 4.95], [9.37, 0.56, 7.74], [7.09, 0.25, 1.54], [9.0, 6.32, 9.63], [0.43, 12.09, 5.35], [10.06, 2.76, 10.45], [4.58, 5.88, 12.09], [6.89, 3.2, 7.8], [1.95, 0.29, 12.12], [6.2, 9.72, 5.42], [12.34, 5.99, 8.18], [9.07, 6.81, 5.94], [12.1, 7.77, 4.31], [4.5, 3.79, 2.76], [4.56, 2.45, 11.81]], "O": [[10.87, 11.47, 5.47], [2.89, 5.15, 3.04], [0.72, 11.63, 7.59], [3.2, 2.17, 3.69], [10.96, 9.05, 3.04], [7.72, 11.08, 5.93], [11.74, 6.48, 2.38], [5.96, 5.62, 4.16], [3.36, 10.14, 4.15], [12.26, 6.66, 11.8], [2.39, 11.05, 0.84], [5.87, 11.31, 2.59], [3.55, 3.52, 0.87], [2.69, 3.28, 10.66], [10.38, 8.58, 5.69], [5.82, 4.15, 11.52], [8.81, 5.94, 1.42], [7.15, 6.84, 8.85], [8.8, 4.61, 10.88], [0.7, 4.52, 6.97], [6.1, 5.41, 1.45], [6.01, 9.39, 7.45], [4.84, 0.1, 5.15], [7.57, 8.16, 5.01], [1.41, 5.66, 9.61], [8.56, 11.68, 9.13], [5.73, 2.99, 5.91], [9.85, 11.67, 2.42], [11.59, 3.82, 9.58], [5.55, 1.64, 1.25], [1.04, 11.83, 10.41], [12.39, 9.49, 12.32], [11.04, 0.84, 9.33], [8.62, 5.91, 4.03], [1.55, 8.16, 2.63], [0.86, 7.65, 7.27], [6.71, 9.74, 10.09], [12.25, 1.46, 6.55], [3.76, 12.13, 11.12], [10.94, 5.93, 5.13], [2.55, 7.87, 12.31], [0.64, 9.76, 5.52], [7.17, 11.72, 12.14], [0.61, 3.67, 4.35], [3.47, 7.43, 5.15], [9.1, 7.91, 10.93], [12.41, 0.81, 3.22], [5.83, 7.54, 11.52], [8.09, 4.31, 6.5], [11.97, 0.08, 0.3], [3.47, 4.48, 5.72], [4.28, 5.96, 9.95], [8.91, 2.46, 8.75], [7.25, 1.18, 7.26], [3.23, 9.43, 10.15]], "Pb": [[3.71, 8.23, 3.07], [0.55, 10.24, 1.98], [10.59, 7.71, 0.61], [7.49, 9.03, 12.07], [1.41, 6.29, 1.35], [7.39, 3.85, 4.46], [0.67, 4.28, 11.27], [6.98, 0.63, 5.12], [3.63, 2.15, 5.93], [2.63, 9.14, 6.37], [10.37, 4.91, 2.94], [8.12, 9.55, 8.26], [3.17, 4.43, 8.85], [6.5, 12.02, 10.09], [1.3, 2.63, 2.58], [7.72, 4.11, 0.46], [11.79, 9.52, 7.34], [4.01, 9.81, 12.24], [3.09, 11.32, 9.14], [5.04, 6.06, 6.09], [11.43, 3.46, 5.89], [11.33, 11.2, 11.05]]}}, "density": {"method": "The volume that VASP's r²SCAN+rVV10 gave after the learned potential's quench.", "known_error": "It was 4% from the measured density (root mean square) in 45 oxide glasses and dense films.", "g_per_cm3": 8.67}, "thermal_conductivity": {"method": "Calculated by the harmonic theory of Allen and Feldman, in r²SCAN+rVV10 without spin, by our plane-wave PAW DFT code. That relaxed the cell's atoms again at its volume, to 0.003 eV/Å, and found its force constants by perturbation theory, at 500 eV and Γ. They were interpolated to 4×4×4 wavevectors, with the long-ranged forces of the Born charges. A mode's diffusivity sums its couplings to the others by the heat flux, and we gave that sum's delta function a Gaussian's standard deviation of 0.59 meV, which is four spacings of the lower half of the modes. The modes have Bose–Einstein statistics, and the structure is frozen at every temperature. Anharmonicity, the long free paths of sound waves, any electrons' heat and a film's interfaces are left out.", "known_error": "It usually reads low, and it failed its check on films. For about 55 bulk oxide glasses at room temperature, it gave a median 0.8 of the measured value, and 0.65 to 1.1 for eight in ten. About a quarter of those were measured as diffusivities, which we multiplied by our own heat capacities. For 19 oxide and nitride films the median was 0.8 too, but that range was 0.5 to 1.6, and it predicted the changes between one laboratory's films no better than assuming none. In–Zn and In–Ga–Zn oxides read 0.45 to 0.75, and no oxide of Hf or Zr could be checked. Other temperatures are nearly unchecked, and the cold values can be much lower still, as Si₃N₄'s was at 100 K.", "at_300_k_w_per_m_k": 0.361, "along_x_y_and_z_at_300_k_w_per_m_k": [0.347, 0.377, 0.357], "by_temperature_w_per_m_k": {"100 K": 0.217, "150 K": 0.274, "200 K": 0.315, "250 K": 0.342, "300 K": 0.361, "400 K": 0.382, "500 K": 0.394, "600 K": 0.4}}, "dielectric_response": {"method": "Perturbation theory in r²SCAN+rVV10 by our DFT code, on a shifted 2×2×2 mesh, with the ions' part from the harmonic modes at Γ. One soft mode can dominate that part in a cell.", "known_error": "These weren't themselves checked against measurements. In 356 oxide cells both constants were a median 2% above those of a method in VASP, whose static constant erred by about 25% against measured oxides. That one was 1.6 to 1.8 times too high for five of nine films with much La or Zr, and only 0.4 to 0.6 of the four highest measured constants, those of Nb₂O₅, SrTa₂O₆, LaLuO₃ and a bismuth borate.", "electronic_dielectric_constant": 5.52, "static_dielectric_constant": 23.7, "mean_born_charges_e": {"Bi": 3.69, "O": -2.61, "Pb": 2.84}}, "run_times": ["r²SCAN+rVV10 relaxation, perturbation theory with a field and Allen–Feldman sums in our DFT code (99 atoms): 751 s on 16 vCPUs (AMD EPYC)."]}